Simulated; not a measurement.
{"conductor": "Mo (bcc)", "grain_boundary": "asymmetric 61.9° boundary (1 -5 5)/(-7 -1 1) (Σ17)", "guest": "C", "series": ["One C atom in each repeat of the asymmetric 61.9° boundary (1 -5 5)/(-7 -1 1) (Σ17) of Mo (bcc)"], "method_of_the_energies": "Plane-wave PAW DFT in our DFT code, at 0 K, without vibrations or spin–orbit coupling. The periodic cell has 276 atoms, and two boundaries about 15 Å apart, which an inversion makes alike. r²SCAN relaxed its atoms (to 0.015 eV/Å, on a coarser mesh, and without the program's test for saddles) and its third vector. The energies are single points on a mesh of 14 k-points in the whole zone, in a single layer along the normal, with a Gaussian smearing of 0.15 eV extrapolated to none, and with the search for lower electronic states on. Those in PBEsol and RPBE are on r²SCAN's structures, scaled evenly to each method's own bulk volume. The plane waves fade out smoothly around 540 eV in r²SCAN, 510 eV in PBEsol and 510 eV in RPBE. The segregation energy is the cost of moving the guest to the boundary from the perfect crystal, so a negative one favours the boundary. In the perfect crystal the guest has the lowest of 2 forms that r²SCAN relaxed, in holes that a learned potential proposed or in an atom's place. That cell is fixed, and has 144 sites and 64 k-points. Any of the host's atoms that are gained or lost count at the bulk's energy. The clean boundary has the same cutoffs and k-points.", "method_of_the_resistance": "Landauer transmission at zero bias between two semi-infinite perfect crystals, from plane-wave PAW DFT in our DFT code, in r²SCAN, PBEsol and LAK (the meta-GGA of Lebeda, Aschebrock and Kümmel), all on one structure. The junction's potential comes from a slab of 411 atoms, with about 15 Å or more of each crystal, k-points that span 38 Å or more, a Gaussian smearing of 0.1 eV and no search for lower electronic states. Each crystal's potential comes from a bulk run of its own. The plane waves fade out smoothly around 540 eV in r²SCAN, 510 eV in PBEsol and 570 eV in LAK. The conductance per area, G, is averaged over the electrons' energies at 300 K, with the atoms at rest, and is summed over 38 inequivalent k-points in r²SCAN, on a fixed mesh of 12×6. With G₁ and G₂ the perfect crystals' ballistic conductances, the specific resistance is 1/G − (1/G₁ + 1/G₂)/2, a formula that takes the arriving electrons' directions to be randomised. 1 fΩ m² is 10⁻¹⁵ Ω m². The junction is one boundary of the periodic cell, cut midway to the next on each side, and not relaxed again. The program's second, refined self-consistent run was left out.", "structure_found_by": "The clean boundary is the lowest that r²SCAN relaxed after a search on learned potentials. The learned potential PET-MAD relaxed one C atom in each of 236 of the boundary's holes, which gave 64 unlike sites that lie within 4 Å of its plane and beside a disturbed atom. This series takes that potential's three lowest, and others spread evenly over its ranks. This one was number 48 from the lowest, and r²SCAN relaxed it, with no annealing. The guests repeat with the cell.", "tests": "For three lone O and C atoms at such boundaries in Ru and Cu, finer meshes at the boundary changed the segregation energy by at most 0.025 eV (2.5%). A finer sum over k-points, with 15 Å of each crystal in place of 11, changed the added resistance by at most 3% of itself. Thicker grains weren't tested with a guest. Without one, grains about 1.7 times as thick changed the resistance by 7% in MoSi2, by 4% in Cu and by under 2% in seven other conductors. On 15 ordered grain boundaries in 11 conductors, 25 Å of each crystal in the slab changed the resistance by at most 0.5%. As a second code, SIESTA with TBtrans repeated 21 of our smaller general boundaries and faults in PBEsol, on the same structures and by the same formula. Of those, 9 had guests, and all were drawn at random. Our DFT code's whole resistance differed from SIESTA's by a median 0.9%, and by at most 19%.", "lab_check": "We found no usable measurement of what a known amount of an impurity adds to a boundary's resistance. On elemental metals' clean boundaries this method missed its lab check, as in earlier studies, since real polycrystals resisted up to several times as much. These energies haven't been compared with measurements.", "geometry": {"chosen": "At random, from the boundaries with unlike planes on the two sides that fit a small periodic cell, are turned by over 15° and lie over 10° from a symmetric one, leaving out those near Σ3 to Σ11. It stands for a general boundary, but isn't a draw from a real film's.", "lower grain": {"plane": "(1 -5 5)", "along_x": "[0 -1 -1]"}, "upper grain": {"plane": "(-7 -1 1)", "along_x": "[0 -1 -1]"}, "disorientation_deg": 61.9, "that_smallest_equivalent_rotation's_axis_from_the_boundary's_normal_deg": 37, "sigma": 17, "largest_strain_of_either_grain_in_the_plane_percent": 0.0, "r²SCAN_lattice_constants_A": [3.151, 3.151, 3.151]}, "guests_per_nm2": 0.71, "segregation_energy_eV": {"r²SCAN": -0.47, "PBEsol": -0.52, "RPBE": -0.44}, "resistance": {"r²SCAN": {"specific_resistance_fOhm_m2": 1.01, "conductance_per_fOhm_m2": 0.5434, "perfect_crystal's_ballistic_conductance_per_fOhm_m2": {"lower grain": 1.17, "upper grain": 1.24}, "percent_of_channels_reflected": {"lower grain": 53.5, "upper grain": 56.1}, "percent_that_must_reflect_for_want_of_a_channel_at_the_same_wavevector_of_this_cell": {"lower grain": 4.0, "upper grain": 9.0}, "change_in_the_resistance_on_every_other_k_point_percent": 0.1}, "PBEsol": {"specific_resistance_fOhm_m2": 0.963, "conductance_per_fOhm_m2": 0.566, "perfect_crystal's_ballistic_conductance_per_fOhm_m2": {"lower grain": 1.21, "upper grain": 1.28}, "percent_of_channels_reflected": {"lower grain": 53.3, "upper grain": 55.6}, "percent_that_must_reflect_for_want_of_a_channel_at_the_same_wavevector_of_this_cell": {"lower grain": 4.0, "upper grain": 9.0}, "change_in_the_resistance_on_every_other_k_point_percent": 0.1}, "LAK": {"specific_resistance_fOhm_m2": 1.08, "conductance_per_fOhm_m2": 0.5162, "perfect_crystal's_ballistic_conductance_per_fOhm_m2": {"lower grain": 1.13, "upper grain": 1.2}, "percent_of_channels_reflected": {"lower grain": 54.3, "upper grain": 57.0}, "percent_that_must_reflect_for_want_of_a_channel_at_the_same_wavevector_of_this_cell": {"lower grain": 4.0, "upper grain": 10.0}, "change_in_the_resistance_on_every_other_k_point_percent": 0.6}}, "its_range_across_methods_as_percent_of_their_mean": 11.4, "resistivity_that_one_such_boundary_across_a_line_every_10_nm_would_add_uOhm_cm": {"r²SCAN": 10.1, "PBEsol": 9.63, "LAK": 10.8}, "the_clean_boundary": {"r²SCAN_energy_J_m2": 1.98, "specific_resistance_fOhm_m2": {"r²SCAN": 0.952, "PBEsol": 0.899, "LAK": 1.02}}, "added_resistance": {"fOhm_m2": {"r²SCAN": 0.057, "PBEsol": 0.064, "LAK": 0.053}, "as_percent_of_the_clean": {"r²SCAN": 5.9, "PBEsol": 7.1, "LAK": 5.2}, "agreement": "Every method has the resistance rise.", "fOhm_m2_on_every_other_k_point": {"r²SCAN": 0.056, "PBEsol": 0.067, "LAK": 0.045}}, "the_boundary": {"about": "In r²SCAN, against the perfect crystal with as many atoms. An atom is disturbed if its dozen or so nearest neighbours lie, as a root mean square, over 0.27 Å from their places on either side. Those counts, the distances and the holes are of the host's atoms alone. A guest's neighbours reach to 1.25 times its shortest bond to another element, allowing for the atoms' sizes.", "guests": [{"height_over_the_boundary's_plane_A": -2.4, "neighbours_A": [["Mo", 1.95], ["Mo", 2.0], ["Mo", 2.18], ["Mo", 2.18], ["Mo", 2.18], ["Mo", 2.19]], "Voronoi_volume_A3": 9.5, "Bader_charge_e": -1.54}], "the_guest_in_the_bulk": {"sort": "an added atom", "neighbours_A": [["Mo", 1.95], ["Mo", 1.95], ["Mo", 2.18], ["Mo", 2.18], ["Mo", 2.18], ["Mo", 2.18]], "Voronoi_volume_A3": 9.2, "Bader_charge_e": -1.56}, "farthest_that_a_host_atom_moved_A": 0.52, "with_the_guests": {"repeat's_area_A2": 141.8, "excess_volume_A3_per_A2": 0.26, "disturbed_atoms_per_nm2": 32.4, "thickness_of_their_layer_A": 6.0, "change_in_pairs_within_3.8_A_per_nm2": {"Mo–Mo": -6.3}, "shortest_distances_A": {"Mo–Mo": {"here": 2.39, "in_the_bulk": 2.73}}, "roomiest_hole's_distance_to_its_atoms_A": {"here": 2.18, "in_the_bulk": 1.76}}, "clean": {"repeat's_area_A2": 141.8, "excess_volume_A3_per_A2": 0.24, "disturbed_atoms_per_nm2": 29.6, "thickness_of_their_layer_A": 5.2, "change_in_pairs_within_3.8_A_per_nm2": {"Mo–Mo": -5.6}, "shortest_distances_A": {"Mo–Mo": {"here": 2.39, "in_the_bulk": 2.73}}, "roomiest_hole's_distance_to_its_atoms_A": {"here": 2.19, "in_the_bulk": 1.76}}}, "structure": {"repeat_in_the_plane_A": [[8.9117, 0.0, 0.0], [2.2279, 15.9106, 0.0]], "lower_crystal": {"fills_the_heights_below_A": -0.11, "vectors_A": [[-4.4558, 0.0, 0.0], [-2.2279, -15.9106, 0.0], [2.2279, 1.5599, 0.2206]], "atoms_A": [["Mo", 7.798, 7.955, 0.0]]}, "atoms_between_A": [["Mo", 7.797, 7.96, -0.003], ["Mo", 3.342, 7.951, 0.003], ["Mo", 5.568, 9.519, 0.214], ["Mo", 10.028, 9.517, 0.214], ["Mo", 7.797, 11.079, 0.429], ["Mo", 3.343, 11.077, 0.43], ["Mo", 10.027, 12.631, 0.664], ["Mo", 5.569, 12.634, 0.667], ["Mo", 3.341, 14.191, 0.891], ["Mo", 7.797, 14.19, 0.893], ["Mo", 10.025, 15.748, 1.09], ["Mo", 5.57, 15.753, 1.104], ["Mo", 1.119, 1.412, 1.303], ["Mo", 5.565, 1.41, 1.303], ["Mo", 7.796, 2.983, 1.539], ["Mo", 3.342, 2.978, 1.548], ["Mo", 1.109, 4.538, 1.792], ["Mo", 5.574, 4.538, 1.794], ["Mo", 7.797, 6.099, 2.002], ["Mo", 3.341, 6.087, 2.004], ["Mo", 1.115, 7.649, 2.205], ["Mo", 5.568, 7.649, 2.206], ["Mo", 7.797, 9.219, 2.399], ["Mo", 3.342, 9.212, 2.406], ["Mo", 10.029, 10.771, 2.641], ["Mo", 5.567, 10.774, 2.642], ["Mo", 7.797, 12.327, 2.885], ["Mo", 3.342, 12.319, 2.889], ["Mo", 10.026, 13.858, 3.106], ["Mo", 5.568, 13.87, 3.108], ["Mo", 3.345, 15.416, 3.3], ["Mo", 7.794, 15.418, 3.301], ["Mo", 7.798, 1.056, 3.442], ["Mo", 3.342, 1.1, 3.491], ["Mo", 5.57, 2.666, 3.722], ["Mo", 1.112, 2.667, 3.724], ["Mo", 3.342, 4.243, 4.009], ["Mo", 7.797, 4.255, 4.043], ["Mo", 5.561, 5.817, 4.262], ["Mo", 1.121, 5.816, 4.262], ["Mo", 7.797, 7.342, 4.375], ["Mo", 3.342, 7.315, 4.394], ["Mo", 10.035, 8.903, 4.585], ["Mo", 5.559, 8.908, 4.585], ["Mo", 7.795, 10.515, 4.816], ["Mo", 3.343, 10.49, 4.827], ["Mo", 10.03, 12.004, 5.138], ["Mo", 5.567, 12.022, 5.141], ["Mo", 7.79, 13.557, 5.379], ["Mo", 3.348, 13.553, 5.381], ["Mo", 5.568, 15.115, 5.531], ["Mo", 10.027, 15.047, 5.531], ["Mo", 5.54, 0.739, 5.634], ["Mo", 1.141, 0.738, 5.634], ["Mo", 7.797, 2.074, 5.788], ["Mo", 3.34, 2.385, 5.865], ["Mo", 1.063, 3.999, 6.195], ["Mo", 5.618, 4.0, 6.196], ["C", 7.796, 4.029, 6.211], ["Mo", 7.796, 8.606, 6.518], ["Mo", 3.34, 5.478, 6.575], ["Mo", 3.34, 8.489, 6.576], ["Mo", 7.794, 5.893, 6.792], ["Mo", 1.188, 7.052, 6.989], ["Mo", 5.492, 7.054, 6.991], ["Mo", 10.036, 10.065, 7.011], ["Mo", 5.556, 10.067, 7.012], ["Mo", 3.34, 11.666, 7.394], ["Mo", 7.799, 11.682, 7.398], ["Mo", 10.025, 13.298, 7.658], ["Mo", 5.568, 13.309, 7.662], ["Mo", 7.796, 14.931, 7.794], ["Mo", 3.344, 14.932, 7.795], ["Mo", 3.341, 0.589, 7.815], ["Mo", 7.798, 0.561, 7.845], ["Mo", 5.566, 2.022, 7.898], ["Mo", 1.113, 2.023, 7.899], ["Mo", 7.797, 3.489, 8.33], ["Mo", 3.34, 3.482, 8.365], ["Mo", 7.796, 9.113, 8.866], ["Mo", 3.342, 9.137, 8.878], ["Mo", 5.553, 4.947, 8.886], ["Mo", 1.129, 4.949, 8.886], ["Mo", 5.572, 11.166, 9.323], ["Mo", 10.022, 11.162, 9.326], ["Mo", 3.34, 6.486, 9.487], ["Mo", 7.797, 6.467, 9.558], ["Mo", 3.34, 13.195, 9.687], ["Mo", 7.796, 13.196, 9.688], ["Mo", 5.566, 15.307, 10.0], ["Mo", 10.022, 15.302, 10.016], ["Mo", 5.567, 8.598, 10.186], ["Mo", 10.026, 8.598, 10.186], ["Mo", 5.567, 1.846, 10.36], ["Mo", 1.108, 1.845, 10.361], ["Mo", 7.795, 10.809, 10.766], ["Mo", 3.34, 10.82, 10.776], ["Mo", 3.34, 4.082, 10.844], ["Mo", 7.795, 4.08, 10.851], ["Mo", 5.568, 12.986, 11.167], ["Mo", 10.022, 12.983, 11.172], ["Mo", 5.565, 6.198, 11.278], ["Mo", 1.112, 6.197, 11.28], ["Mo", 3.342, 15.189, 11.471], ["Mo", 7.792, 15.19, 11.472], ["Mo", 3.338, 8.315, 11.786], ["Mo", 7.794, 8.315, 11.792], ["Mo", 7.796, 1.491, 11.819], ["Mo", 3.339, 1.492, 11.82], ["Mo", 5.566, 3.703, 12.29], ["Mo", 1.112, 3.704, 12.289], ["Mo", 5.567, 10.484, 12.293], ["Mo", 10.022, 10.483, 12.295], ["Mo", 7.793, 12.687, 12.73], ["Mo", 3.338, 12.686, 12.731], ["Mo", 3.338, 5.87, 12.766], ["Mo", 7.793, 5.87, 12.778], ["Mo", 5.564, 14.902, 13.067], ["Mo", 10.021, 14.901, 13.07], ["Mo", 10.021, 8.023, 13.292], ["Mo", 5.565, 8.023, 13.292], ["Mo", 5.564, 1.173, 13.413], ["Mo", 1.108, 1.173, 13.414], ["Mo", 7.793, 10.19, 13.799], ["Mo", 3.337, 10.19, 13.802], ["Mo", 3.337, 3.353, 13.858], ["Mo", 7.792, 3.353, 13.864], ["Mo", 5.565, 12.386, 14.228], ["Mo", 10.019, 12.385, 14.229], ["Mo", 5.564, 5.536, 14.355], ["Mo", 1.11, 5.536, 14.356], ["Mo", 7.792, 14.593, 14.572], ["Mo", 3.336, 14.594, 14.574], ["Mo", 3.337, 7.71, 14.869], ["Mo", 7.793, 7.713, 14.869], ["Mo", 3.336, 0.876, 14.931], ["Mo", 7.792, 0.876, 14.933], ["Mo", 5.563, 9.884, 15.36], ["Mo", 10.021, 9.884, 15.36]], "upper_crystal": {"fills_the_heights_above_A": 15.368, "vectors_A": [[-4.4558, 0.0, 0.0], [2.228, -15.9106, 0.0], [0.0, -6.8634, 0.2206]], "atoms_A": [["Mo", 10.02, 3.04, 15.479]]}}, "run_times": ["relaxations of the guest in the boundary's holes, on the learned potential PET-MAD (276 atoms): 511 s on 32 vCPUs (Intel Xeon).", "r²SCAN relaxation of the boundary with its guest, in our DFT code (276 atoms): 30 s on one H200.", "r²SCAN single points of the grains' perfect crystals, in our DFT code (1 atoms): 9 s on one H200.", "r²SCAN relaxation of the clean boundary, in our DFT code (274 atoms): 12 s on one H200.", "relaxations of the guest in the perfect crystal's holes, on the learned potential PET-MAD (145 atoms): 44 s on 32 vCPUs (AMD EPYC).", "r²SCAN relaxation of the guest in the perfect crystal, in our DFT code, 2 runs (144 to 145 atoms): 14 to 24 s each on one H200.", "r²SCAN single point of the perfect supercell, in our DFT code, 2 runs (144 atoms): 8 to 79 s each on one H200.", "r²SCAN single point of the guest in the perfect crystal, in our DFT code (145 atoms): 89 s on one H200.", "PBEsol relaxation of the bulk, in our DFT code (1 atoms): 7 s on 16 vCPUs (AMD EPYC).", "PBEsol single point of the guest in the perfect crystal, in our DFT code (145 atoms): 55 s on one H200.", "PBEsol single point of the perfect supercell, in our DFT code (144 atoms): 38 s on one H200.", "RPBE relaxation of the bulk, in our DFT code (1 atoms): 9 s on 16 vCPUs (AMD EPYC).", "RPBE single point of the guest in the perfect crystal, in our DFT code (145 atoms): 60 s on one H100.", "RPBE single point of the perfect supercell, in our DFT code (144 atoms): 38 s on one H200.", "r²SCAN single point of the bicrystal with its guests, in our DFT code (276 atoms): 151 s on one H200.", "r²SCAN single points of the grains' perfect crystals, in our DFT code (1 atoms): 15 s on one H100.", "PBEsol single point of the bicrystal with its guests, in our DFT code (276 atoms): 87 s on one H200.", "PBEsol single points of the grains' perfect crystals, in our DFT code (1 atoms): 26 s on one H200.", "RPBE single point of the bicrystal with its guests, in our DFT code (276 atoms): 88 s on one H200.", "RPBE single points of the grains' perfect crystals, in our DFT code (1 atoms): 10 s on one H200.", "r²SCAN single point of the bicrystal, in our DFT code (274 atoms): 152 s on one H200.", "PBEsol single point of the bicrystal, in our DFT code (274 atoms): 77 s on one H200.", "RPBE single point of the bicrystal, in our DFT code (274 atoms): 82 s on one H200.", "r²SCAN transmission in our DFT code, 2 runs (410 to 411 atoms): 498 to 989 s each on one H200.", "PBEsol transmission in our DFT code, 2 runs (410 to 411 atoms): 430 to 461 s each on one H200.", "LAK transmission in our DFT code, 2 runs (410 to 411 atoms): 508 to 513 s each on one H200.", "r²SCAN relaxation of the boundary with its guests taken out again, in our DFT code (274 atoms): 24 s on one H200."]}